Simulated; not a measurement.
{"property": "XPS core-level shifts at a defect", "host": "wurtzite GaN", "formula": "GaN", "space_group": "P6_3mc", "defect": "In on a site of Ga next to a vacancy of N", "symbol": "In_Ga–v_N(+1)", "charge": 1, "series": ["Core-level shifts of In in wurtzite GaN", "Core-level shifts of the host's atoms around a guest on a site of Ga next to a vacancy of N in wurtzite GaN"], "method": "Every value is calculated by DFT, and not measured, in the plane-wave PAW program VASP 6.6.1. The cell has 156 sites, on a lattice from r²SCAN in our DFT code, with one mean-value k-point, a cutoff of 410 eV, a finer grid for the density than usual and the PAW files Ga_d_GW, In_d and N. The start is the lowest state of this charge in an earlier search of many sites, shapes and spins, in r²SCAN and HSE06. Its relaxation is in the meta-GGA r²SCAN, as a closed shell. That state's bonds, charges and core levels are used to choose at most three atoms, within 5.5 Å of the defect. On that structure, r²SCAN, the screened hybrid HSE06 and the GGA PBEsol give each one's binding energy as the difference of two total energies (ΔSCF), without and with a whole core hole. Its electron leaves the cell, the valence electrons relax, and the atoms and the other core electrons are held. The hole has no spin, and there is no spin–orbit coupling. Such an energy holds a constant of the PAW file, so only its shift is given, from a reference in the same supercell. Our own code aligns each cell with the perfect one by its far atoms' core levels, and takes out the potential of a charged defect's images, as Kumagai and Oba's point charges (Phys. Rev. B 89, 195205) in the crystal's calculated static permittivity. Bader charges are from critic2, with the smooth valence density summed in the whole density's basins, so they can differ from all-electron ones. The warm-ups start from neutral atoms' density, which in a charged cell draws a harmless warning from VASP's mixer (BRMIX).", "definitions": "A positive shift is to a higher binding energy. It's that between two peaks of one sample, with one Fermi level, in the limit of few defects. A defect that moves the Fermi level also moves all the peaks together, which isn't counted. A charged defect's own potential is counted, with no screening by free carriers or by a nearby defect of the other sign. The initial-state part is from the Kohn–Sham core level in the ground state, and the screening part is the rest, which is negative where the electrons screen the hole better than at the reference. The final state is the one that an SCF with a closed shell reached, and there are no satellites, widths or intensities. Few atoms lie beside a dilute defect, so a shift doesn't show that its peak could be seen. A small v is a vacancy.", "lab_check": "This method missed its lab check, whose mark was a mean miss of 25%. On 36 shifts of a host's atom with one or two known bonds changed, r²SCAN's mean miss was 0.63 eV, or 56% of the measured shifts' mean size (59% in HSE06 and 52% in PBEsol). Of the 34 that were measured at 0.3 eV or more, it gave 33 the right sign and 1 almost no shift, but it gave the smaller shift of Si–H in silicon the wrong sign. All are lines of O, C, Si, Ge or As, so no metal's line was checked, and none was measured at a lone defect in a bulk crystal. They are of the same bond at a surface, at an interface or in a film, where its strain, screening and charge differ. Our shift was too large in 13 of the 14 where our defect was charged (mostly O–H), and too small in 15 of the 22 where it was neutral. On 6 shifts between two forms of a guest, mostly in heavily doped or implanted samples, r²SCAN's mean miss was 2.55 eV (89%), with every sign right. Most of that miss is from two shifts in SiO₂ between forms of opposite charge, which it made about 2.5 times too large.", "known_error": "In our tests in r²SCAN, a cell about twice as large moved 35 shifts at 16 charged defects by a mean 0.02 eV (1.5% of their mean size) and at most 0.08, and 12 shifts at 6 neutral ones by a mean 0.04 eV (6%) and at most 0.15, at a deep defect in silicon. A cutoff of 600 eV with harder PAW files for the light elements moved 20 shifts by a mean 0.01 eV (0.7%). Like atoms' core levels in the perfect cells differ by up to 0.04 eV, and mostly by under 0.01, so a shift of under 0.1 eV means little. Searching 61 defects again, with three times the random moves, found a lower state at 7 of their 183 stable charges (4%).", "notes": ["Any electrons in the empty site are counted in its neighbours' Bader charges, and can be shared out unevenly among like atoms, so only their sum is reliable."], "lines": [{"line": "In 3d", "atom": "In1", "which": "the defect's own In", "neighbours_in_r²SCAN": "3 N at 2.15 to 2.16 Å", "Bader_charge_in_r²SCAN_e": 1.0, "against": "the line of In_Ga(0) in the same crystal", "shift_eV": {"r²SCAN": 0.55, "HSE06": 0.57, "PBEsol": 0.51}, "agreement_between_methods": "The three methods agree on the sign. They span 0.06 eV, or 11% of their mean size.", "parts_in_r²SCAN_eV": {"initial_state": 0.87, "screening": -0.32}, "alignment_and_images_included_in_r²SCAN_eV": 0.28, "reference_sites_in_r²SCAN": [{"neighbours": "4 N at 2.10 to 2.11 Å", "Bader_charge_e": 1.55}]}, {"line": "N 1s", "atom": "N7", "which": "the N whose bonds the defect changes most, or one of several such, which is on or near a site of its own, 2.2 Å from the nearest part of the defect", "neighbours_in_r²SCAN": "3 Ga at 1.92 to 1.94 Å and 1 In at 2.16 Å", "Bader_charge_in_r²SCAN_e": -1.59, "against": "the line of N in the perfect crystal", "shift_eV": {"r²SCAN": 0.08, "HSE06": 0.08, "PBEsol": 0.09}, "agreement_between_methods": "The three methods agree that it's within 0.1 eV of zero. They span 0.01 eV.", "parts_in_r²SCAN_eV": {"initial_state": 0.21, "screening": -0.13}, "alignment_and_images_included_in_r²SCAN_eV": 0.35, "reference_sites_in_r²SCAN": [{"neighbours": "4 Ga at 1.95 Å", "Bader_charge_e": -1.61}]}, {"line": "Ga 2p", "atom": "Ga2", "which": "the Ga whose bonds the defect changes most, or one of several such, which is on or near a site of its own, 2.0 Å from the nearest part of the defect", "neighbours_in_r²SCAN": "3 N at 1.92 to 1.93 Å", "Bader_charge_in_r²SCAN_e": 1.33, "against": "the line of Ga in the perfect crystal", "shift_eV": {"r²SCAN": 0.75, "HSE06": 0.83, "PBEsol": 0.72}, "agreement_between_methods": "The three methods agree on the sign. They span 0.11 eV, or 14% of their mean size.", "parts_in_r²SCAN_eV": {"initial_state": 1.09, "screening": -0.34}, "alignment_and_images_included_in_r²SCAN_eV": 0.35, "reference_sites_in_r²SCAN": [{"neighbours": "4 N at 1.95 Å", "Bader_charge_e": 1.61}]}], "structure_in_r²SCAN": {"shape": "One In lies 0.32 Å from a 4-fold site of Ga, with 3 N at 2.15 to 2.16 Å. A 4-fold site of N is empty, 1.63 Å from the In.", "largest_force_eV_per_Å": 0.02, "triplet_above_the_closed_shell_at_this_structure_and_k_point_eV": 2.87, "nearest_and_most_shifted_atoms": {"columns": "atom, x, y and z (Å from the defect's middle), Bader charge (e), and initial-state shift (eV; Ga 2p, In 3d and N 1s) from its own site in the perfect crystal, or for one of the defect's own atoms from its reference", "rows": ["In1 0.000 -0.769 0.264 +1.00 +0.87", "Ga2 -1.666 1.722 0.411 +1.33 +1.09", "Ga3 1.668 1.722 0.415 +1.33 +1.09", "Ga4 0.000 0.761 -2.372 +1.38 +1.15", "N5 -1.668 -1.998 -0.306 -1.59 +0.20", "N6 1.669 -2.000 -0.305 -1.59 +0.20", "N7 -0.001 -1.036 2.407 -1.59 +0.21", "N8 0.000 -1.092 -2.850 -1.60 +0.62", "N9 1.581 3.509 -0.266 -1.60 +0.60", "N10 -1.582 3.513 -0.266 -1.60 +0.60", "Ga11 -0.001 0.783 3.027 +1.62 +0.32", "N12 -1.596 1.686 -2.848 -1.60 +0.63", "N13 1.597 1.685 -2.850 -1.60 +0.63", "N14 -1.587 1.690 2.335 -1.59 +0.57", "N15 1.587 1.690 2.338 -1.59 +0.57", "N16 -3.185 0.763 -0.268 -1.59 +0.56"]}, "references": {"In_Ga(0)": "One In lies on a 4-fold site of Ga, with 4 N at 2.10 to 2.11 Å."}, "primitive_cell_Å": ["3.1839 0.0000 0.0000", "-1.5920 2.7574 0.0000", "0.0000 0.0000 5.1846"], "supercell_matrix": [[3, -1, 1], [-2, -3, 2], [1, -2, -2]], "nearest_image_Å": 12.6}, "run_times": ["r²SCAN relaxation in VASP, with core levels and a triplet's single point, 2 runs (155 to 156 atoms): 978 to 1,387 s each on 16 vCPUs (AMD EPYC, Intel Xeon).", "r²SCAN relaxation of the perfect cell in VASP, with core levels (156 atoms): 701 s on 16 vCPUs (AMD EPYC).", "r²SCAN single point in VASP, and its Bader charges in critic2, 3 runs (155 to 156 atoms): 422 to 717 s each on 16 vCPUs (AMD EPYC, Intel Xeon).", "r²SCAN single points without a core hole and with each, in VASP, from a semilocal warm-up, 4 runs (155 to 156 atoms): 970 to 3,078 s each on 16 vCPUs (AMD EPYC, Intel Xeon).", "HSE06 single point without a core hole, in VASP, from a semilocal warm-up, 3 runs (155 to 156 atoms): 3,015 to 3,049 s each on 16 vCPUs (AMD EPYC).", "HSE06 single point with a core hole, in VASP, from a semilocal warm-up, 6 runs (155 to 156 atoms): 1,786 to 3,708 s each on 16 vCPUs (AMD EPYC, Intel Xeon).", "PBEsol single points without a core hole and with each, in VASP, from a semilocal warm-up, 4 runs (155 to 156 atoms): 486 to 1,410 s each on 16 vCPUs (AMD EPYC).", "PBEsol single point without a core hole, in VASP, from a semilocal warm-up (156 atoms): 181 s on 16 vCPUs (Intel Xeon)."]}